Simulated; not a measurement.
{"material": "amorphous C₅₂Si₂₄N₁₄O₁₀ at 2.413 g/cm³", "family": "covalent amorphous films", "design": {"base": "C", "second": "N", "second_percent": 14, "third": "O", "third_percent": 10, "fourth": "Si", "fourth_percent": 24, "packing": 81}, "nominal_atomic_percent": {"C": 52.0, "N": 14.0, "O": 10.0, "Si": 24.0}, "method": "One cell of this glass, which learned potentials quenched from the melt and DFT then relaxed. One cell's values scatter about the glass's. Springs hindered gas molecules from forming while it was hot, and O from bonding to C or H. The density is an input. So fast a quench leaves far more dangling bonds than a real film has, and the composition may really crystallise or unmix. VASP then calculated the cells in r²SCAN+rVV10 at one k-point, without spin. A cell counts as relaxed if no force is over 0.15 eV/Å. A learned potential proposes how the ions follow a strain or a field, and directions in which it slides are pinned. That can leave one cell's modulus a fifth too high. The moduli are Voigt's averages, an upper bound. Neighbours are counted within 0.4 Å of the sum of their covalent radii but not across four-membered rings, and their means are over the atoms other than hydrogen. The mean bond length averages each kind of bond's median, and leaves out bonds to hydrogen. The formation energy is from the elements' crystals and molecules, whose runs had their own cutoff and k-meshes, with no correction. The electrons' responses are plain r²SCAN's. The spectrum is of independent electrons on a finer mesh, with the empty bands raised by HSE06's shift. The index is at 633 nm, from ε∞ in a finite field, with that spectrum's dispersion. A defect's absorption can pull a cell's index below √ε∞.", "check_against_measurements": {"summary": "Against measurements on deposited films, at their measured densities, this method's mean error, and its root-mean-square error in a change, were: Young's modulus 15% high and 31% (9 cases, and 4 with no value); index 31% high and 76% (10 cases, and 7 with no value); dielectric constant κ 4% low and 23% (13 cases, and 1 with no value). Over amorphous materials of all sorts, they were 1% high and 2% for 50 bond lengths, and 1% high and 13% for 53 coordination numbers. The index did no better than predicting no change. No formation energy or thermal conductivity was compared.", "properties": {"Young's modulus": {"bar": "missed, with an error in a change of 31%, against a bar of 22% and 143% for predicting no change", "least_change_taken_as_resolved": "37%"}, "dielectric constant κ": {"bar": "missed, with an error in a change of 23%, against a bar of 15% and 40% for predicting no change", "least_change_taken_as_resolved": "27%"}, "mean bond length": {"bar": "missed, with an error in a change of 2.7% among films, against a bar of 2% and 22% for predicting no change", "least_change_taken_as_resolved": "4%"}, "mean coordination number": {"bar": "missed, with an error in a change of 13% (15% among films), against a bar of 10% and 69% for predicting no change", "least_change_taken_as_resolved": "17%"}}, "failed": {"refractive index": "an error in a change of 76%, against a bar of 3.5% and 18% for predicting no change"}}, "atoms_in_the_cell": {"C": 52, "N": 14, "O": 10, "Si": 24}, "density_g_per_cm3": 2.413, "youngs_modulus_gpa": 202.279, "mean_coordination": 3.22, "mean_bond_length_angstrom": 1.648, "formation_energy_ev_per_atom": -0.343, "pressure_gpa": -2.855, "bulk_modulus_gpa": 126.087, "shear_modulus_gpa": 82.053, "hse06_gap_between_levels_at_gamma_ev": 0.72, "failures": ["It gave no response to a field. The electrons didn't reach self-consistency."], "structure_from_the_learned_potential": {"cubic_cell_side_angstrom": 10.442, "positions_angstrom": {"C": [[2.29, 2.298, 6.578], [1.946, 4.974, 0.829], [2.963, 9.244, 7.348], [3.831, 9.932, 8.277], [0.198, 0.045, 5.218], [4.022, 8.161, 9.923], [0.635, 7.976, 4.035], [10.29, 6.062, 2.763], [5.326, 2.917, 7.956], [2.271, 6.072, 3.642], [5.246, 4.132, 1.022], [6.307, 8.039, 2.46], [1.35, 9.777, 5.564], [2.895, 7.886, 7.124], [5.203, 8.8, 1.681], [6.618, 3.504, 8.297], [3.764, 6.547, 1.313], [8.514, 0.226, 3.847], [2.789, 6.249, 5.149], [7.606, 1.197, 0.703], [6.943, 1.717, 9.97], [3.514, 6.44, 2.797], [9.883, 8.674, 3.707], [2.87, 1.045, 6.898], [2.356, 7.558, 5.811], [8.989, 6.742, 2.414], [9.649, 9.974, 4.265], [5.898, 9.926, 0.914], [4.648, 6.495, 3.618], [4.977, 1.631, 8.435], [6.013, 6.613, 2.895], [2.322, 10.225, 6.543], [8.827, 8.094, 2.94], [7.397, 10.148, 2.943], [5.756, 1.072, 9.5], [2.8, 5.925, 0.321], [3.924, 0.837, 7.883], [7.524, 8.678, 2.756], [10.361, 4.56, 2.58], [6.915, 4.876, 7.705], [1.512, 8.443, 5.09], [10.431, 1.214, 6.081], [4.43, 9.433, 9.413], [4.28, 6.414, 4.975], [3.038, 3.544, 6.839], [5.365, 10.283, 10.104], [6.958, 0.214, 1.511], [0.887, 6.719, 3.429], [4.336, 3.735, 7.29], [4.332, 7.864, 0.786], [7.443, 2.874, 9.248], [0.933, 2.331, 6.218]], "N": [[9.853, 1.555, 9.193], [9.289, 4.503, 5.525], [1.655, 5.908, 8.224], [6.955, 7.715, 7.86], [8.817, 8.054, 9.987], [9.954, 4.143, 8.077], [9.383, 6.643, 7.559], [7.682, 6.615, 5.344], [5.067, 6.612, 6.075], [9.847, 5.725, 10.246], [9.462, 9.536, 8.161], [6.937, 6.234, 0.086], [8.95, 1.58, 6.344], [4.536, 3.198, 0.963]], "O": [[4.285, 1.083, 2.456], [8.079, 2.822, 3.908], [0.194, 0.959, 1.489], [6.382, 1.201, 5.163], [4.488, 9.811, 4.219], [2.529, 1.321, 0.574], [2.401, 9.761, 2.227], [2.537, 3.007, 2.758], [1.04, 9.413, 10.388], [6.483, 9.056, 5.555]], "Si": [[1.814, 4.48, 2.623], [8.374, 5.558, 6.559], [10.422, 5.722, 8.591], [7.977, 1.564, 4.916], [6.545, 6.296, 8.846], [5.03, 5.434, 7.351], [8.617, 6.677, 0.508], [0.113, 4.372, 0.639], [6.523, 7.578, 6.157], [5.662, 5.89, 1.189], [1.526, 0.094, 1.047], [9.34, 3.178, 9.344], [8.917, 4.2, 3.859], [9.849, 9.389, 9.923], [6.078, 10.189, 4.472], [9.394, 0.892, 0.371], [0.141, 3.93, 6.459], [3.974, 9.935, 2.683], [2.027, 5.126, 6.644], [9.6, 0.719, 7.711], [8.634, 8.029, 8.238], [3.382, 2.145, 1.675], [7.627, 6.041, 3.689], [3.047, 6.796, 8.911]]}}, "structure_relaxed_by_dft": {"cubic_cell_side_angstrom": 10.442, "positions_angstrom": {"C": [[2.297, 2.31, 6.575], [1.952, 4.975, 0.845], [3.008, 9.229, 7.327], [3.875, 9.919, 8.254], [0.198, 0.034, 5.232], [4.029, 8.165, 9.921], [0.655, 7.993, 3.999], [10.294, 6.058, 2.781], [5.341, 2.928, 7.964], [2.264, 6.027, 3.647], [5.1, 4.149, 0.818], [6.306, 8.017, 2.464], [1.352, 9.77, 5.574], [2.93, 7.874, 7.093], [5.223, 8.782, 1.669], [6.615, 3.522, 8.329], [3.762, 6.563, 1.316], [8.514, 0.229, 3.878], [2.777, 6.222, 5.149], [7.601, 1.211, 0.74], [6.948, 1.732, 9.996], [3.516, 6.452, 2.798], [9.919, 8.7, 3.676], [2.88, 1.04, 6.908], [2.375, 7.558, 5.775], [8.996, 6.741, 2.431], [9.669, 9.992, 4.26], [5.914, 9.917, 0.916], [4.649, 6.524, 3.625], [5.001, 1.625, 8.421], [6.01, 6.633, 2.933], [2.33, 10.22, 6.546], [8.834, 8.118, 2.915], [7.353, 10.148, 2.989], [5.781, 1.071, 9.497], [2.813, 5.916, 0.332], [3.952, 0.839, 7.864], [7.538, 8.681, 2.748], [10.336, 4.552, 2.576], [6.92, 4.898, 7.726], [1.539, 8.441, 5.07], [0.007, 1.193, 6.134], [4.462, 9.435, 9.404], [4.288, 6.409, 4.978], [3.056, 3.541, 6.822], [5.396, 10.28, 10.097], [6.942, 0.22, 1.545], [0.897, 6.709, 3.413], [4.364, 3.73, 7.264], [4.328, 7.868, 0.784], [7.45, 2.906, 9.286], [0.95, 2.337, 6.161]], "N": [[9.844, 1.558, 9.234], [9.302, 4.539, 5.526], [1.675, 5.919, 8.192], [6.938, 7.71, 7.87], [8.799, 8.045, 10.001], [9.963, 4.143, 8.075], [9.377, 6.656, 7.576], [7.684, 6.639, 5.365], [5.073, 6.6, 6.069], [9.885, 5.75, 10.247], [9.449, 9.546, 8.189], [6.936, 6.24, 0.122], [8.935, 1.583, 6.387], [4.371, 3.207, 0.724]], "O": [[4.301, 1.075, 2.377], [8.074, 2.825, 3.935], [0.18, 0.918, 1.529], [6.368, 1.22, 5.196], [4.454, 9.858, 4.223], [2.488, 1.264, 0.538], [2.405, 9.743, 2.232], [2.554, 2.985, 2.71], [0.995, 9.371, 10.418], [6.449, 9.073, 5.562]], "Si": [[1.801, 4.445, 2.629], [8.373, 5.567, 6.578], [10.435, 5.73, 8.581], [7.974, 1.562, 4.959], [6.525, 6.305, 8.883], [5.043, 5.429, 7.386], [8.628, 6.666, 0.523], [0.127, 4.37, 0.623], [6.519, 7.602, 6.167], [5.673, 5.78, 1.216], [1.509, 0.055, 1.067], [9.333, 3.189, 9.357], [8.909, 4.199, 3.872], [9.812, 9.39, 9.942], [6.047, 10.221, 4.483], [9.384, 0.905, 0.405], [0.138, 3.913, 6.453], [3.981, 9.937, 2.672], [2.043, 5.107, 6.613], [9.626, 0.731, 7.728], [8.617, 8.041, 8.252], [3.38, 2.127, 1.59], [7.612, 6.053, 3.723], [3.043, 6.792, 8.923]]}}, "run_times": ["melt and quenches on learned NEPs in LAMMPS, and an anneal on PET-MAD-S 1.6, 6 runs (100 atoms): 5,150 to 7,819 s each on 4 vCPUs (AMD EPYC).", "r²SCAN+rVV10 relaxation in VASP, 6 runs (100 atoms): 308 to 884 s each on 16 vCPUs (AMD EPYC, Intel Xeon).", "r²SCAN response to a field in VASP (100 atoms): 1,700 s on 16 vCPUs (AMD EPYC).", "r²SCAN+rVV10 force constants in VASP (100 atoms): 337 s on 16 vCPUs (Intel Xeon).", "r²SCAN+rVV10 elastic constants in VASP, 6 runs (100 atoms): 785 to 1,104 s each on 16 vCPUs (AMD EPYC, Intel Xeon).", "HSE06 levels in VASP, 4 runs (100 atoms): 113 to 360 s each on 16 vCPUs (AMD EPYC, Intel Xeon).", "r²SCAN optical spectrum in VASP, 4 runs (100 atoms): 256 to 750 s each on 16 vCPUs (AMD EPYC, Intel Xeon).", "r²SCAN response to a field in VASP, with no result, 3 runs: 101 to 3,265 s each on 16 vCPUs (AMD EPYC)."]}